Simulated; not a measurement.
{"material": "amorphous Sn₆₅Ga₂₉In₆ oxide", "nominal_atomic_percent": {"Ga": 10.27, "In": 2.12, "O": 64.6, "Sn": 23.01}, "how_its_cells_were_made": "The learned potential PET-MAD-S 1.6 cooled 6 melts of about 98 atoms (starting temperature 3300 to 3700 K) at 73 to 82 K/ps, with its pressure corrected to DFT's, to 45% of their starting temperature, and then to 300 K in a few ps. VASP, in r²SCAN+rVV10 without spin, then relaxed each glass's atoms and volume at 0 K. Springs kept the hot anions from pairing. So fast a quench leaves more disorder than a real glass has, and the composition may really crystallise or unmix.", "cell": "Number 2 of 6. One cell's values scatter about the glass's.", "atoms_in_the_cell": {"Ga": 10, "In": 2, "O": 64, "Sn": 23}, "structure": {"method": "A learned potential's quench, last relaxed in r²SCAN+rVV10 by our DFT code.", "cubic_cell_side_angstrom": 10.711, "positions_angstrom": {"Ga": [[4.42, 1.43, 0.61], [6.41, 6.99, 0.06], [1.6, 3.36, 0.48], [0.12, 1.1, 5.61], [10.42, 10.44, 0.51], [8.93, 7.3, 6.76], [2.18, 0.93, 9.37], [9.94, 9.36, 4.64], [9.54, 7.36, 9.82], [10.62, 2.15, 2.37]], "In": [[6.08, 8.3, 4.77], [7.58, 1.85, 0.19]], "O": [[10.43, 3.25, 0.82], [8.54, 3.52, 9.61], [10.09, 8.64, 6.36], [2.17, 8.53, 2.77], [7.85, 7.61, 4.01], [10.62, 5.86, 10.55], [3.48, 6.99, 8.22], [6.39, 5.13, 6.59], [7.38, 3.76, 1.21], [10.39, 7.8, 3.64], [4.88, 9.62, 7.52], [2.66, 1.85, 0.19], [1.62, 3.16, 2.34], [4.35, 8.91, 0.69], [8.72, 6.31, 8.28], [7.3, 8.25, 6.55], [0.92, 10.36, 9.81], [9.01, 0.32, 5.34], [6.25, 5.27, 9.44], [0.86, 10.3, 4.81], [3.99, 4.25, 8.29], [3.94, 0.07, 9.68], [6.15, 5.52, 3.37], [4.89, 8.11, 3.06], [9.21, 5.83, 5.67], [8.18, 6.52, 0.13], [0.72, 0.45, 1.94], [8.38, 3.74, 4.27], [3.11, 4.46, 5.91], [1.0, 2.63, 9.19], [3.7, 10.08, 4.85], [8.81, 1.52, 2.02], [2.56, 1.68, 4.42], [5.44, 1.6, 6.25], [1.12, 5.08, 7.89], [4.43, 3.34, 3.93], [5.91, 8.13, 9.39], [0.7, 2.79, 6.38], [6.36, 10.23, 3.9], [2.62, 4.73, 10.52], [9.01, 9.8, 3.04], [4.02, 0.45, 2.44], [10.54, 0.64, 7.46], [2.74, 5.87, 2.93], [4.66, 3.27, 1.25], [1.88, 7.55, 5.74], [7.05, 8.42, 1.31], [6.1, 0.6, 0.92], [9.92, 8.65, 0.62], [8.93, 3.31, 7.13], [5.38, 2.39, 9.7], [0.82, 4.94, 4.45], [2.51, 7.57, 10.6], [2.26, 9.49, 7.87], [4.91, 6.1, 0.72], [3.0, 1.64, 7.81], [8.9, 8.96, 8.81], [9.31, 0.92, 10.14], [0.37, 7.63, 8.76], [9.14, 5.87, 2.4], [6.89, 0.51, 8.59], [4.61, 7.31, 5.8], [10.43, 2.25, 4.19], [6.4, 1.94, 3.54]], "Sn": [[1.64, 6.21, 9.4], [8.85, 7.96, 2.19], [7.97, 5.64, 4.07], [1.38, 6.91, 3.99], [3.86, 8.72, 9.41], [3.29, 8.78, 6.32], [3.55, 7.33, 1.72], [5.98, 3.71, 2.69], [9.11, 4.77, 0.67], [4.62, 1.31, 4.5], [2.22, 10.53, 3.31], [4.99, 1.06, 8.09], [8.03, 0.79, 3.69], [2.21, 3.49, 7.53], [2.51, 3.81, 3.98], [5.62, 9.69, 2.02], [0.19, 9.46, 8.07], [10.02, 3.93, 5.41], [9.86, 2.19, 8.63], [4.67, 4.33, 10.23], [7.0, 9.31, 8.19], [7.63, 4.67, 8.09], [4.48, 5.65, 6.91]]}}, "density": {"method": "The volume that VASP's r²SCAN+rVV10 gave after the learned potential's quench.", "known_error": "It was 4% from the measured density (root mean square) in 45 oxide glasses and dense films.", "g_per_cm3": 6.32}, "thermal_conductivity": {"method": "Calculated by the harmonic theory of Allen and Feldman, in r²SCAN+rVV10 without spin, by our plane-wave PAW DFT code. That relaxed the cell's atoms again at its volume, to 0.003 eV/Å, and found its force constants by perturbation theory, at 500 eV and Γ. They were interpolated to 4×4×4 wavevectors, with the long-ranged forces of the Born charges. A mode's diffusivity sums its couplings to the others by the heat flux, and we gave that sum's delta function a Gaussian's standard deviation of 1.1 meV, which is four spacings of the lower half of the modes. The modes have Bose–Einstein statistics, and the structure is frozen at every temperature. Anharmonicity, the long free paths of sound waves, any electrons' heat and a film's interfaces are left out.", "known_error": "It usually reads low, and it failed its check on films. For about 55 bulk oxide glasses at room temperature, it gave a median 0.8 of the measured value, and 0.65 to 1.1 for eight in ten. About a quarter of those were measured as diffusivities, which we multiplied by our own heat capacities. For 19 oxide and nitride films the median was 0.8 too, but that range was 0.5 to 1.6, and it predicted the changes between one laboratory's films no better than assuming none. In–Zn and In–Ga–Zn oxides read 0.45 to 0.75, and no oxide of Hf or Zr could be checked. Other temperatures are nearly unchecked, and the cold values can be much lower still, as Si₃N₄'s was at 100 K.", "at_300_k_w_per_m_k": 0.847, "along_x_y_and_z_at_300_k_w_per_m_k": [0.833, 0.867, 0.842], "by_temperature_w_per_m_k": {"100 K": 0.45, "150 K": 0.608, "200 K": 0.717, "250 K": 0.793, "300 K": 0.847, "400 K": 0.914, "500 K": 0.951, "600 K": 0.973}}, "dielectric_response": {"method": "Perturbation theory in r²SCAN+rVV10 by our DFT code, on a shifted 2×2×2 mesh, with the ions' part from the harmonic modes at Γ. One soft mode can dominate that part in a cell.", "known_error": "These weren't themselves checked against measurements. In 356 oxide cells both constants were a median 2% above those of a method in VASP, whose static constant erred by about 25% against measured oxides. That one was 1.6 to 1.8 times too high for five of nine films with much La or Zr, and only 0.4 to 0.6 of the four highest measured constants, those of Nb₂O₅, SrTa₂O₆, LaLuO₃ and a bismuth borate.", "electronic_dielectric_constant": 4.16, "static_dielectric_constant": 14.8, "mean_born_charges_e": {"Ga": 3.13, "In": 3.48, "O": -2.07, "Sn": 4.1}}, "run_times": ["r²SCAN+rVV10 relaxation, perturbation theory with a field and Allen–Feldman sums in our DFT code (99 atoms): 547 s on 16 vCPUs (AMD EPYC)."]}